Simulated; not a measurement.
{"material": "amorphous SiO₂/largely crystalline HfO₂ with an oxide layer of Ca", "family": "dipole layers between amorphous silica and largely crystalline hafnia", "design": {"dopant": "Ca", "codopant": null, "share": 50}, "added_cations_1e14_per_cm2": {"Ca": 7.26}, "method": "Learned potentials made this structure. NEP89 quenched the two films, and PET-MAD relaxed them, and then, with every mass set to 25 u, melted the middle of the stack at 5000 K, held it at 3200 K for 4.5 ps, cooled it to 1400 K in 9 ps and then to 100 K, and relaxed it. r²SCAN at 500 eV (PAW, Γ point, dipole correction) then relaxed it for up to 12 steps, towards 0.12 eV/Å. Atoms tagged 0 stayed where the potentials put them, and those tagged 2 moved as one body. The undoped stacks' and crystalline oxides' values were calculated beforehand in the DFT code, with the same PAW files. A threshold shift is the vacuum step of a blank, which is the same stack with a layer of HfO₂, less this stack's.", "check_against_measurements": "This method missed its check: for six elements, differences between mean shifts were 0.32 V off, where 0.25 was allowed and predicting no change gives 0.44. That supports a large change's direction, and not its size. The other quantities are unchecked. No measured shift was compared for Ca.", "limits": "There is no silicon channel, gate metal or fixed charge, and the layer was put at the interface by hand. The potentials have no explicit long-range electrostatics. PET-MAD's energies favour large dipoles more than r²SCAN's do, so it probably exaggerates differences between layers. The slab's free faces can set its gap. The melt's height is fixed by an assumed volume for each oxide, which the added thickness mostly repeats.", "note": "This is one small glass. Its step scatters from glass to glass by 0.6 to 1.2 V, depending on the layer, so only the mean of many is a prediction. A state's shares are as the DFT code divides it among the atoms, and another division would give other shares.", "zero_of_the_shifts": "The blank only adds HfO₂ to HfO₂, which should shift nothing, yet its vacuum step lies 0.26 ± 0.05 V from that of the stack with no layer, for an unknown cause. So the zero of these shifts is unsure by about that much, and those from the blank were mostly more negative than the measured ones.", "threshold_shift_of_all_cells_V": {"mean": -0.842, "standard_error": 0.079, "cells": 128, "mean_from_the_stack_with_no_layer": -0.578}, "r2SCAN": {"vacuum_step_hafnia_less_silica_eV": -0.35, "slab_gap_eV": 4.374, "highest_filled_state_shares": {"Si": 0.0, "O": 0.94, "Hf": 0.05, "Ca": 0.01}, "lowest_empty_state_shares": {"Si": 0.02, "O": 0.41, "Hf": 0.56, "Ca": 0.01}, "threshold_shift_V": -0.891, "largest_force_left_eV_per_angstrom": 0.091, "dopants": {"Ca": {"effective_coordination_number": 4.37, "oxygen_bond_angstrom": 2.346, "share_of_its_oxygens_on_Si": 0.71, "share_of_its_oxygens_on_Hf": 0.54}}, "Si_O_Si_bridges": 38, "oxygens_on_one_Si": 20, "O_O_bonds": 0}, "structure_from_the_learned_potentials": {"cell_angstrom": [10.5, 10.5, 29.0], "elements": "Si Si O O O O Si Si O Si Si Si O O Si O O O O O Si Si Si O Si Si O O Si Si O Si O O O O O Si Si O O O O O O O O O O O Si O Si O O O Si O O O Si O O O O O O O O Si Si O O O O O Hf Hf Hf O O O Hf O O O O O Hf O Hf O Hf O O O O Hf O O Hf O Hf Hf Hf O O Hf Hf O Hf O O O O O Hf O O O O O Hf Hf Hf O Hf O Hf O O O O O O Hf O O O O O Hf O Hf Ca O O O O Ca O Ca Ca O O Ca O Ca Ca Ca", "tags": "1110111010001000001010101001111100010000111001100100101001011110011001011121111112121222212121211222122211121122221211122121211222111122222211211111111111111111", "positions_angstrom": [[2.588, 0.337, 15.292], [8.154, 1.048, 9.408], [1.987, 5.833, 9.876], [2.651, 1.291, 7.427], [3.43, 4.313, 11.311], [10.408, 9.341, 11.848], [4.757, 3.546, 11.925], [8.625, 1.405, 6.318], [10.083, 6.724, 12.06], [2.862, 2.906, 7.358], [1.826, 6.92, 8.711], [10.411, 3.842, 6.268], [6.174, 2.249, 19.857], [6.499, 3.457, 7.591], [7.624, 4.631, 7.635], [4.256, 3.054, 6.436], [7.015, 5.874, 6.811], [8.949, 10.359, 5.895], [1.083, 7.978, 13.812], [7.37, 8.236, 5.77], [0.187, 0.283, 11.193], [3.783, 0.12, 7.465], [2.352, 4.196, 10.097], [3.461, 9.398, 6.434], [10.302, 8.099, 12.875], [7.291, 8.768, 8.976], [8.755, 1.414, 7.961], [6.574, 9.561, 14.077], [8.095, 9.608, 14.561], [7.478, 3.959, 10.56], [0.169, 1.415, 12.38], [3.698, 5.055, 14.321], [2.096, 7.242, 5.565], [6.136, 8.044, 8.086], [7.091, 1.838, 5.832], [3.679, 4.454, 15.84], [9.135, 4.276, 7.181], [0.604, 6.722, 6.052], [6.324, 7.329, 6.622], [3.176, 3.6, 8.816], [0.014, 2.714, 14.558], [3.892, 0.099, 14.402], [7.578, 2.391, 10.115], [7.843, 4.937, 9.199], [9.776, 2.42, 5.686], [7.621, 7.957, 10.292], [1.588, 8.348, 9.446], [1.421, 3.504, 6.851], [3.222, 7.095, 7.887], [8.516, 4.485, 11.659], [3.409, 7.758, 6.409], [8.639, 8.682, 8.017], [7.475, 2.4, 18.769], [4.869, 7.239, 5.9], [3.409, 8.95, 11.355], [10.0, 7.893, 5.787], [8.78, 8.806, 6.368], [1.611, 0.235, 10.418], [7.026, 10.352, 9.224], [5.991, 4.271, 11.102], [10.416, 1.203, 14.011], [4.777, 4.119, 13.493], [0.977, 3.544, 10.464], [5.224, 0.85, 7.24], [3.758, 9.966, 8.926], [8.958, 8.314, 13.86], [4.045, 6.626, 14.167], [0.204, 5.249, 5.431], [0.657, 6.54, 7.669], [2.646, 9.508, 10.063], [5.748, 2.313, 6.719], [9.428, 0.551, 10.242], [3.702, 3.356, 18.291], [5.692, 0.3, 17.641], [7.887, 2.416, 23.563], [0.6, 0.652, 17.861], [7.24, 6.005, 17.494], [5.14, 4.3, 19.391], [3.046, 5.517, 17.559], [2.672, 9.622, 16.363], [3.76, 9.095, 19.657], [2.637, 5.921, 23.557], [10.044, 7.818, 19.411], [10.329, 2.419, 23.506], [0.912, 9.471, 19.951], [7.889, 5.915, 23.558], [2.63, 9.42, 23.561], [10.283, 7.672, 21.549], [9.034, 7.668, 23.136], [2.686, 1.788, 16.093], [6.447, 9.416, 22.036], [0.924, 2.443, 19.83], [9.034, 0.665, 23.138], [0.62, 8.136, 17.829], [7.56, 4.162, 21.746], [5.168, 5.569, 17.711], [3.637, 5.692, 19.632], [3.781, 0.667, 23.136], [5.033, 0.666, 21.551], [7.562, 0.664, 21.75], [1.974, 2.147, 18.003], [5.034, 7.665, 21.549], [3.781, 7.669, 23.133], [3.783, 4.168, 23.138], [9.922, 0.769, 19.445], [8.442, 7.543, 18.199], [0.613, 6.005, 19.856], [1.197, 5.921, 22.03], [4.862, 7.425, 19.281], [9.944, 5.439, 14.688], [6.447, 5.915, 22.035], [7.561, 7.667, 21.748], [5.033, 4.166, 21.553], [10.284, 0.667, 21.55], [8.905, 9.559, 19.52], [10.33, 5.92, 23.503], [0.878, 4.463, 15.408], [8.101, 1.016, 18.187], [3.086, 0.724, 18.77], [2.311, 7.671, 21.742], [2.312, 0.67, 21.745], [6.276, 9.338, 19.881], [6.446, 2.413, 22.036], [7.434, 9.436, 18.01], [1.194, 9.42, 22.031], [8.832, 2.731, 19.636], [4.897, 0.303, 19.448], [10.325, 9.42, 23.506], [1.198, 2.419, 22.033], [2.636, 2.42, 23.562], [8.935, 5.02, 18.164], [6.026, 7.957, 17.625], [6.352, 5.922, 19.894], [8.266, 9.377, 16.154], [5.072, 9.416, 23.504], [9.034, 4.164, 23.134], [5.078, 2.416, 23.51], [5.08, 5.92, 23.509], [7.882, 9.416, 23.569], [2.312, 4.169, 21.746], [1.053, 3.959, 17.592], [10.286, 4.272, 19.3], [10.284, 4.165, 21.548], [2.211, 9.279, 18.289], [4.988, 10.424, 12.5], [1.117, 0.295, 14.585], [3.351, 7.513, 17.798], [1.608, 6.095, 16.296], [7.317, 6.13, 15.625], [10.449, 7.568, 15.796], [2.133, 4.772, 13.785], [9.275, 6.617, 10.034], [2.614, 7.079, 12.457], [8.982, 0.451, 14.167], [4.814, 1.982, 11.875], [8.078, 6.005, 13.569], [6.708, 3.504, 17.846], [4.761, 8.496, 15.588], [4.896, 2.5, 16.359], [0.084, 3.937, 12.385]]}, "structure_after_r2SCAN": {"cell_angstrom": [10.5, 10.5, 29.0], "elements": "Si Si O O O O Si Si O Si Si Si O O Si O O O O O Si Si Si O Si Si O O Si Si O Si O O O O O Si Si O O O O O O O O O O O Si O Si O O O Si O O O Si O O O O O O O O Si Si O O O O O Hf Hf Hf O O O Hf O O O O O Hf O Hf O Hf O O O O Hf O O Hf O Hf Hf Hf O O Hf Hf O Hf O O O O O Hf O O O O O Hf Hf Hf O Hf O Hf O O O O O O Hf O O O O O Hf O Hf Ca O O O O Ca O Ca Ca O O Ca O Ca Ca Ca", "tags": "1110111010001000001010101001111100010000111001100100101001011110011001011121111112121222212121211222122211121122221211122121211222111122222211211111111111111111", "positions_angstrom": [[2.632, 0.086, 15.144], [8.173, 1.024, 9.405], [2.019, 5.831, 9.869], [2.651, 1.291, 7.427], [3.427, 4.241, 11.287], [10.455, 9.254, 11.793], [4.748, 3.415, 11.844], [8.625, 1.405, 6.318], [10.207, 6.628, 11.928], [2.862, 2.906, 7.358], [1.826, 6.92, 8.711], [10.411, 3.842, 6.268], [6.243, 1.952, 19.698], [6.499, 3.457, 7.591], [7.624, 4.631, 7.635], [4.256, 3.054, 6.436], [7.015, 5.874, 6.811], [8.949, 10.359, 5.895], [1.129, 7.845, 13.744], [7.37, 8.236, 5.77], [0.199, 0.21, 11.16], [3.783, 0.12, 7.465], [2.337, 4.185, 10.084], [3.461, 9.398, 6.434], [10.371, 7.98, 12.783], [7.291, 8.768, 8.976], [8.755, 1.414, 7.961], [6.625, 9.39, 13.938], [8.134, 9.422, 14.445], [7.477, 3.931, 10.542], [0.154, 1.337, 12.343], [3.687, 4.854, 14.228], [2.096, 7.242, 5.565], [6.136, 8.044, 8.086], [7.091, 1.838, 5.832], [3.627, 4.233, 15.735], [9.135, 4.276, 7.181], [0.604, 6.722, 6.052], [6.324, 7.329, 6.622], [3.176, 3.6, 8.816], [0.028, 2.521, 14.578], [3.914, -0.167, 14.232], [7.623, 2.369, 10.111], [7.843, 4.937, 9.199], [9.776, 2.42, 5.686], [7.615, 7.958, 10.291], [1.565, 8.355, 9.404], [1.421, 3.504, 6.851], [3.222, 7.095, 7.887], [8.494, 4.457, 11.65], [3.409, 7.758, 6.409], [8.639, 8.682, 8.017], [7.543, 2.111, 18.618], [4.869, 7.239, 5.9], [3.409, 8.866, 11.3], [10.0, 7.893, 5.787], [8.78, 8.806, 6.368], [1.627, 0.217, 10.396], [7.026, 10.352, 9.224], [5.969, 4.186, 11.04], [10.44, 1.043, 13.967], [4.776, 3.906, 13.431], [0.949, 3.546, 10.414], [5.224, 0.85, 7.24], [3.758, 9.966, 8.926], [9.0, 8.147, 13.727], [4.06, 6.417, 14.083], [0.204, 5.249, 5.431], [0.657, 6.54, 7.669], [2.644, 9.48, 10.044], [5.748, 2.313, 6.719], [9.439, 0.467, 10.207], [3.763, 3.06, 18.163], [5.73, -0.041, 17.486], [7.952, 2.121, 23.413], [0.653, 0.376, 17.708], [7.284, 5.712, 17.382], [5.188, 4.01, 19.251], [3.057, 5.275, 17.475], [2.709, 9.368, 16.213], [3.818, 8.824, 19.528], [2.702, 5.626, 23.406], [10.113, 7.532, 19.264], [10.393, 2.124, 23.356], [0.972, 9.193, 19.804], [7.954, 5.62, 23.408], [2.695, 9.125, 23.41], [10.347, 7.377, 21.399], [9.098, 7.373, 22.985], [2.773, 1.518, 15.959], [6.511, 9.121, 21.885], [0.99, 2.147, 19.68], [9.099, 0.37, 22.988], [0.678, 7.892, 17.694], [7.624, 3.868, 21.596], [5.2, 5.259, 17.571], [3.698, 5.418, 19.512], [3.845, 0.372, 22.986], [5.097, 0.371, 21.401], [7.627, 0.369, 21.599], [2.032, 1.866, 17.857], [5.098, 7.37, 21.399], [3.845, 7.374, 22.982], [3.848, 3.873, 22.987], [9.984, 0.476, 19.301], [8.519, 7.253, 18.042], [0.696, 5.717, 19.696], [1.262, 5.626, 21.879], [4.918, 7.153, 19.161], [9.983, 5.255, 14.527], [6.512, 5.62, 21.884], [7.626, 7.372, 21.597], [5.097, 3.871, 21.402], [10.349, 0.372, 21.4], [8.969, 9.266, 19.377], [10.394, 5.625, 23.353], [0.892, 4.287, 15.332], [8.152, 0.721, 18.044], [3.148, 0.448, 18.622], [2.375, 7.376, 21.591], [2.377, 0.375, 21.594], [6.335, 9.054, 19.737], [6.511, 2.118, 21.886], [7.491, 9.136, 17.891], [1.259, 9.126, 21.88], [8.896, 2.438, 19.489], [4.955, 0.021, 19.301], [10.39, 9.126, 23.355], [1.262, 2.124, 21.882], [2.7, 2.125, 23.411], [9.013, 4.736, 18.027], [6.093, 7.648, 17.51], [6.416, 5.633, 19.74], [8.316, 9.113, 16.019], [5.136, 9.121, 23.353], [9.099, 3.87, 22.983], [5.142, 2.121, 23.359], [5.144, 5.625, 23.359], [7.947, 9.121, 23.418], [2.376, 3.874, 21.596], [1.131, 3.703, 17.475], [10.354, 3.985, 19.162], [10.348, 3.87, 21.397], [2.276, 9.015, 18.152], [5.051, 10.269, 12.37], [1.154, 0.103, 14.451], [3.42, 7.254, 17.66], [1.6, 5.893, 16.231], [7.337, 5.87, 15.518], [10.439, 7.371, 15.699], [2.127, 4.592, 13.688], [9.274, 6.621, 9.985], [2.648, 6.952, 12.386], [9.006, 0.285, 14.104], [4.811, 1.854, 11.732], [8.091, 5.888, 13.5], [6.782, 3.225, 17.7], [4.788, 8.289, 15.526], [4.947, 2.315, 16.219], [0.071, 3.86, 12.365]]}, "run_times": ["melt and quench of 2 cells with the learned potential PET-MAD, 64 runs (160 atoms): 2,224 to 5,007 s each on 4 vCPUs (AMD EPYC, Intel Xeon).", "r²SCAN relaxation, 128 runs (160 atoms): 94 to 841 s each on 16 vCPUs (AMD EPYC, Intel Xeon).", "HSE06 single point, 4 runs (160 atoms): 440 to 697 s each on 16 vCPUs (AMD EPYC, Intel Xeon)."]}